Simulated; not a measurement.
{"formula": "Ca3Ni4Si4", "space_group": "I-43m", "property": "optical response and colour of a metal", "method": {"name": "r²SCAN", "program": "dft", "known_error": "In our tests on 21 metals, its reflectance near 633 nm missed the measured one by 4 percentage points in the median, but by 19 to 28 in copper, TiN and AuAl₂, and in an earlier test by 38 in VN."}, "notes": ["The spectrum is that of independent particles, without local fields or spin–orbit coupling. The free electrons' damping isn't calculated, but taken as 0.1 eV. The transitions between bands are smeared by 0.1 eV, and their lifetimes, which would smooth peaks and dips, are left out.", "A reflectance is a flat surface's at normal incidence, and the colour is that of its mirror reflection in daylight. They and ε are means over polarisations. The film is free-standing and has that mean ε, and the sunlight is AM1.5G. The sphere is far smaller than the wavelength, and a value for a range is a mean over photon energy. The dip is the lowest clear local minimum from 390 to 750 nm, and its place is only rough.", "The lowest plasmon is taken as the first energy at which ε₁ rises through zero with an ε₂ under 2, or under 5 if that zero is sharp. The strongest peak of energy loss can lie far higher. Over 8 eV ε₁ often grazes zero, so the plasmon can be many eV wide, and another zero could have counted. Its energy hasn't been tested against measurement."], "values": {"unscreened_plasma_energy_of_free_electrons_eV": 3.12, "lowest_plasmon_eV": 15.74, "interband_onset_eV": null, "reflectance_percent": {"450 nm": 39, "550 nm": 54, "633 nm": 56, "650 nm": 56}, "permittivity_at_633_nm": {"ε1": -1.7, "ε2": 20}, "dip_in_reflectance": {"wavelength_nm": 430, "reflectance_percent": 37}, "interband_ε2": {"0.5 eV": 45, "0.75 eV": 19, "1 eV": 14, "1.25 eV": 15, "1.5 eV": 20, "2 eV": 20, "3 eV": 9.8, "5 eV": 8.0}, "plasmonic_quality_−ε1/ε2_at_633_nm": 0.08, "colour_CIELAB": {"L*": 78, "a*": -3, "b*": 14, "C*": 14}, "sunlight_absorbed_by_an_opaque_piece_percent": 49, "daylight_through_a_10_nm_film_percent": 29, "absorption_of_a_small_sphere_in_water_um2_per_um3": {"400 to 700 nm": 19, "700 to 1350 nm": 5.4}, "mean_interband_ε2_from_800_to_2500_nm": 19}, "structure": {"cell": {"a": 7.15}, "sites": [["Ca", "6b", 0, 0.5, 0.5], ["Ni", "8c", 0.1335, 0.1335, 0.1335], ["Si", "8c", 0.3134, 0.3134, 0.3134]], "relaxed_in": "r²SCAN", "starting_structure": "a calculated one from the Alexandria database"}, "ground_state": {"method": "r²SCAN", "program": "dft", "energy_above_hull_meV_per_atom": 8, "magnetic_order": "none"}, "notes_on_the_results": {"notes": ["The mean ε₁ first rises through zero at 0.96 eV, but with an ε₂ of 16 that is too damped to count as a plasmon. The lowest zero that is sharp, or has little loss, is the plasmon at 15.74 eV.", "Up to 8 eV, the mean ε₂ of the transitions between bands has local peaks of 29 at 1.7 eV and 6.3 at 6.9 eV. It is already over 1 at 0.3 eV, the lowest energy that is looked at, so no onset is given. A clear window, in which it stays under 1 just above the plasmon, is looked for only where the plasmon lies under 5 eV.", "Between 0.5 and 5 eV, a small sphere of it in water absorbs with its most prominent peak at 2.68 eV, where its cross-section for each volume is 28 μm² per μm³ and ε is −0.26 + 9.1i. By 5 eV that cross-section has risen further, to 58. The sphere's plasmon needs ε₁ near −3.5 and a small ε₂."]}, "run_times": {"this_property": ["r²SCAN single point with independent-particle optics (11 atoms, 7×7×7 k-mesh, 90 empty bands): 4.5 min on 4 vCPUs (AMD EPYC)."]}}